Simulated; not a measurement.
{"formula": "MgCd7Te8", "space_group": "F-43m", "property": "point defect", "of": {"defect": "Mg on Cd's site", "site": ["Cd", "24g", 0.0007, 0.25, 0.25]}, "method": {"name": "r²SCAN+rVV10 supercell at one k-point, searched from several starting structures in PBEsol, corrected for its size, and set against HSE06's band edges", "program": "VASP 6.6.1, with our DFT code for the band edges and the permittivity, and pydefect 0.10.1 for the correction", "known_error": "This sort of defect wasn't checked systematically, but donors' levels deeper than 0.1 eV were 0.4 eV from measured ones on average, and anion vacancies' 0.6 eV; formation energies were 0.5 eV off for Schottky and Frenkel pairs, nearly all in halides, and a like calculation of neutral oxygen vacancies was 0.8 eV off."}, "notes": ["An electron that might trap itself beside it wasn't sought. Places off the site weren't searched at a charge of 0, and so small an ion may lie lower at one. Only the nearest neighbours are listed, so longer bonds may be left out.", "The remaining notes are on the crystal's structure and ground state.", "The gap in r²SCAN+rVV10 is typically 20 to 30% too narrow, by our tests.", "With spin–orbit coupling a gap in r²SCAN+rVV10 is usually too narrow, so it needn't be nearer the real one than the gap without."], "caution": "Some of these results are doubtful; see the notes after them.", "structure": {"cell": {"a": 13.013}, "sites": [["Mg", "4a", 0, 0, 0], ["Cd", "4b", 0.5, 0.5, 0.5], ["Cd", "24g", 0.0007, 0.25, 0.25], ["Te", "16e", 0.1236, 0.1236, 0.1236], ["Te", "16e", 0.625, 0.625, 0.625]], "relaxed_in": "r²SCAN+rVV10", "starting_structure": "an ordered model of a disordered alloy, made by putting other elements into a structure from the Materials Project or the Crystallography Open Database and relaxing it with the learned potential PET-OMat"}, "values": {"host_band_gap_eV": 1.76, "stable_charges": [0], "transition_levels": [], "formation_energy_with_fermi_level_at_valence_band_top_eV": {"0": 0.0}, "formation_energy_with_fermi_level_in_mid_gap_eV": 0.0, "growth_for_these_energies": {"favours_the_defect": "most", "chemical_potentials_from_elements_at_0_K_eV": {"Mg": -1.02, "Cd": 0.0}, "in_equilibrium_with": ["solid MgTe from the Materials Project"]}}, "ground_state": {"method": "r²SCAN+rVV10", "program": "our DFT code", "energy_above_hull_meV_per_atom": 1, "magnetic_order": "none"}, "notes_on_the_results": {"notes": ["Charges from +2 to −2 were calculated, in a supercell of 64 atoms whose images lie 13.0 Å apart. There, at one mean-value k-point, away from Γ, VASP relaxed 16 defect structures with PBEsol, and then, with r²SCAN+rVV10, the best at each charge that the defect held. A relaxation stops, often at its first step in the second functional, once it is predicted to gain under 4 meV more in the first or 8 meV in the second, and that gain is counted. One that runs out of steps may have up to 50 meV left. The size correction (after Kumagai and Oba) uses a static permittivity of 9.9. Of two sites it is on the one that is lowest at a charge of 0, by 0.01 eV in PBEsol. Its other charges were started only there, and on another site its levels may differ.", "Aligned by the mean electrostatic potential, HSE06's valence-band top lies 0.23 eV below r²SCAN+rVV10's, and its conduction-band bottom 0.17 eV above r²SCAN+rVV10's, whose gap is 1.36 eV with the supercell's settings. These values leave out spin–orbit coupling, which narrows the ground state's gap by 0.26 eV. Unless it is said below, a deep level stays put while those edges move, so its depth changes by that edge's shift.", "The defect is neutral at every Fermi level, with no level in the gap.", "At a charge of 0, it has 4 Te at 2.80 Å, where Cd had 4 Te at 2.82 Å.", "These energies put the crystal 1 meV per atom above its competing phases of other formulas, which is within the functional's error, so it is taken as level with them, which narrows the chemical potentials' range or fixes them.", "With the Fermi level at the valence-band top, the formation energy is 1.13 eV at a charge of +2. By these runs that charge is never stable, and in a larger cell the defect may not keep it.", "The remaining notes are on the crystal's structure and ground state.", "The ground state's band edges weren't searched for again with spin–orbit coupling, so its gap with that may be too wide."]}, "run_times": {"this_property": ["Our DFT code, r²SCAN single point, 2 runs (16 atoms): 9 s (16 k-points) and 15 s (4×4×4 k-mesh) on 4 vCPUs (AMD EPYC).", "Our DFT code, r²SCAN single point with band energies, 3 runs (16 atoms): from 10 s (16 k-points, bands at 2 k-points) to 31 s (16 k-points, bands at 22 k-points) on 4 vCPUs, summing to 62 s.", "Our DFT code, HSE06 single point (16 atoms, 3×3×3 k-mesh): 90 s on 16 vCPUs (AMD EPYC).", "Our DFT code, r²SCAN DFPT Γ-point phonons, permittivity and Born charges with their ground state (16 atoms, 4×4×4 k-mesh, 4×4×4 k-mesh for the density and further k-points of its own for the field's response): 2.1 min on 16 vCPUs (AMD EPYC).", "pydefect, finite-size charge corrections, 14 runs: 2 to 3 s each on 4 vCPUs (AMD EPYC), summing to 35 s.", "Its runs, timed or not, include those on the perfect crystal, and any on an element, but not those behind its hull of competing phases."]}}